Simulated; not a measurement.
{"formula": "TiV2Rh5", "space_group": "Pbam", "property": "relaxed structure and formation energy", "method": {"name": "r²SCAN", "program": "dft", "known_error": "On magnetic metals in our tests, it missed measured formation enthalpies by 0.08 eV per atom and volumes by 2% on average. Its competing phases and elements may have used any of our builds. Put on one zero, their energies agreed within 0.13 meV per atom in nine of ten, but about one magnetic run in fifty ended in another state."}, "notes": ["A learned potential took the relaxation's first steps, and DFT finished it. No distortion of lower symmetry was looked for, except any that an order of spins or orbitals brings, so the crystal may be unstable against one.", "The hull is built from a list of measured and predicted phases of these elements, in the same method. Most of those were relaxed by a learned potential and then loosely by DFT, which in a few left the potential's cell as it was.", "In our tests the cohesive energies of 22 transition metals missed by 0.4 eV per atom on average, and a compound carries its elements' errors in proportion.", "The states at the Fermi level are averaged over about 0.1 eV.", "A label such as Rh1 counts that element's sites, in the structure's order.", "The formation energy is relative to ω-Ti (lower in r²SCAN than its usual form), bcc V and fcc Rh.", "Our list of phases has no other structure of this formula, so none was compared.", "r²SCAN can give a metal moments that are too large, or that the real one lacks, and can choose the wrong order."], "values": {"formation_energy_eV_per_atom": -0.512, "energy_above_hull_meV_per_atom": 60, "cohesive_energy_eV_per_atom": 5.67, "band_gap_eV": 0.0, "states_at_fermi_level_per_eV_per_atom": 0.89, "unenhanced_sommerfeld_coefficient_mJ_per_K2_per_mol_of_atoms": 2.1, "density_g_per_cm3": 9.9, "volume_Å3_per_atom": 13.93, "magnetic_order": "antiferromagnetic", "kind_of_order_is_decided_in_this_method": true, "net_moment_μB_per_formula_unit": 0.0, "dimensions_of_bonding": 3, "is_polar": false, "nearest_neighbours_Å": {"Ti–Rh": 2.53, "V–Rh": 2.56}, "neighbours": {"Ti": "8 Rh (6 at 2.53 and 2 at 2.67 Å) and 4 V at 3.06 Å [distorted cuboctahedron]", "V": "10 Rh at 2.56 to 2.83 Å and 2 Ti at 3.06 Å", "Rh1": "2 Ti at 2.67 Å, 4 V at 2.67 Å and 6 Rh (2 at 2.76 and 4 at 2.81 Å) [cuboctahedron]", "Rh2": "1 Ti at 2.53 Å, 4 V (2 at 2.59 and 2 at 2.70 Å) and 7 Rh at 2.68 to 2.85 Å [cuboctahedron]", "Rh3": "2 Ti at 2.53 Å, 4 V at 2.56 to 2.83 Å and 7 Rh at 2.81 to 3.08 Å"}, "shortest_distances_of_other_pairs_Å": {"V–V": 3.45}, "lowest_mixture_of_other_formulas": [{"formula": "Ti2VRh5", "space_group": "Pbam", "share_of_atoms": 0.5, "formation_energy_eV_per_atom": -0.71, "structure_is_from": "Alexandria"}, {"formula": "VRh3", "space_group": "P6_3/mmc", "share_of_atoms": 0.25, "formation_energy_eV_per_atom": -0.424, "structure_is_from": "the Materials Project"}, {"formula": "VRh", "space_group": "Cmmm", "share_of_atoms": 0.25, "formation_energy_eV_per_atom": -0.442, "structure_is_from": "the Materials Project"}], "energy_above_that_mixture_meV_per_atom": 60}, "structure": {"cell": {"a": 5.336, "b": 10.431, "c": 4.006}, "sites": [["Ti", "2a", 0, 0, 0], ["V", "4h", 0.1716, 0.355, 0.5], ["Rh", "2c", 0, 0.5, 0], ["Rh", "4g", 0.0815, 0.7612, 0], ["Rh", "4h", 0.1973, 0.1077, 0.5]], "relaxed_in": "r²SCAN", "before_relaxation": {"source": "a calculated one from the Alexandria database", "space_group": "Pbam", "cell": {"a": 5.388, "b": 10.603, "c": 3.978}, "sites": [["Ti", "2a", 0, 0, 0], ["V", "4h", 0.1825, 0.3574, 0.5], ["Rh", "2c", 0, 0.5, 0], ["Rh", "4g", 0.0634, 0.7594, 0], ["Rh", "4h", 0.2107, 0.1113, 0.5]]}}, "notes_on_the_results": {"notes": ["The VRh₃ in the mixture lies 9 meV per atom below a measured form, which is in space group Pm-3m (COD 1523066)."]}, "run_times": {"relaxation_and_ground_state": ["The learned potential PET-OMat, first guess at the structure, which DFT may not use (16 atoms): 12 s on 4 vCPUs (AMD EPYC).", "r²SCAN single point, 2 runs (16 atoms): 16 s (140 k-points, light settings) and 28 s (48 k-points, spin-polarised) on 4 vCPUs (Intel Xeon).", "r²SCAN single point, 17 runs (spin-polarised): from 12 s (16 atoms, 140 k-points, light settings) to 92 s (32 atoms, 84 k-points, light settings) on 16 vCPUs, summing to 9.6 min.", "r²SCAN relaxation, 2 runs (spin-polarised): 24 s (16 atoms, 180 k-points, 7 steps) and 2.3 min (32 atoms, 96 k-points, 8 steps) on 16 vCPUs.", "r²SCAN single point (16 atoms, 140 k-points, spin-polarised, light settings): 43 s on 16 vCPUs (AMD EPYC).", "r²SCAN single point with band energies (32 atoms, 210 k-points, bands at 116 k-points, spin-polarised): 2.8 min on 16 vCPUs (Intel Xeon).", "Together these used 4.3 vCPU-hours."]}}